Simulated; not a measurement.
{"formula": "BaZn2P2", "space_group": "Pnma", "property": "refractive index and optical absorption", "method": {"name": "r²SCAN by independent particles, moved to HSE06's gap, without excitons, local fields, phonons or spin–orbit coupling", "program": "dft", "known_error": "In our tests on 54 crystals with direct gaps over 1.2 eV, it missed the refractive index measured below the gap by 3% on average, while Abbe numbers were about a quarter too high, and absorption near the edge was often only half the measured."}, "caution": "Some of these results are doubtful; see the notes after them.", "values": {"refractive_index_at_long_wavelengths": 3.24, "electronic_permittivity": 10.5, "refractive_index_at_589_nm": 3.85, "refractive_index_at_589_nm_by_polarisation": {"along a": 3.97, "along b": 3.6, "along c": 3.96}, "birefringence_at_long_wavelengths": 0.123, "birefringence_at_589_nm": 0.369, "abbe_number": null, "onset_of_direct_absorption_at_1_per_μm_eV": 1.75, "onset_above_band_gap_eV": 0.81, "onset_of_direct_absorption_at_10_per_μm_eV": 2.35, "direct_absorption_at_589_nm_per_μm": 3.7, "efficiency_of_an_ideal_solar_cell_0.5_μm_thick_by_direct_absorption_percent": 13.9}, "structure": {"cell": {"a": 9.752, "b": 4.117, "c": 10.551}, "sites": [["Ba", "4c", 0.2469, 0.25, 0.1724], ["Zn", "4c", 0.0471, 0.25, 0.8828], ["Zn", "4c", 0.0996, 0.25, 0.4483], ["P", "4c", 0.3511, 0.25, 0.4587], ["P", "4c", 0.4799, 0.25, 0.8418]], "relaxed_in": "r²SCAN", "starting_structure": "a calculated one from the Open Quantum Materials Database"}, "ground_state": {"method": "r²SCAN", "program": "dft", "energy_above_hull_meV_per_atom": 0, "magnetic_order": "none"}, "notes_on_the_results": {"notes": ["Every transition is moved up by 0.32 eV, which makes the least direct gap 0.94 eV, as in HSE06. That is also its band gap.", "The transition across r²SCAN's least direct gap, at Γ, is forbidden or nearly so: its Kane energy 2|p|²/m is under 0.01 eV. The first transition at that point whose mean Kane energy is 1 eV or more lies 1.29 eV higher.", "Direct absorption that is under 1 per μm, but can still matter in a thick piece, begins at the least direct gap of 0.94 eV.", "Some polarisation reaches 1 per μm at 1.68 eV, and at 1.85 eV all of them do, a spread of 0.17 eV. By axis, it is first reached at 1.85 eV along a, 1.68 eV along b and 1.79 eV along c.", "Up to 8 eV, the mean ε₂, smoothed by 0.1 eV, has a peak of 19 at 3.9 eV.", "Light of 589 nm lies above the direct gap, so the index there is the real part of a complex one, which we haven't tested and which can change fast with the wavelength. The mean index rises by 0.4064 from 656 to 486 nm, for an Abbe number of 7.0, which doesn't count, since the crystal absorbs at or near those wavelengths.", "Sunlight (AM1.5G) offers 51.6 mA/cm² above the band gap of 0.94 eV, of which a film 500 nm thick on a mirror, with no reflection at its front, absorbs 24.0. With only the radiative loss of a perfect absorber with that gap, a film's efficiency would be 13.9%.", "The onsets share the error of HSE06's gap. In our tests on 27 semiconductors to which it gave under 1 eV, HSE06 missed the measured gap by 0.2 eV on average.", "The remaining notes are on the crystal's structure and ground state.", "Only estimates put some other structures of this formula higher, so one may still be lower. They rest partly on a stored DFT result in the DFT code's r²SCAN+rVV10, shifted by a fit to the scale of the DFT code's r²SCAN, and partly on a structure that a learned potential relaxed, and DFT didn't.", "At its size, the gap in r²SCAN is typically 20 to 40% too narrow, by our tests, and can be under half the real one."]}, "run_times": {"this_property": ["HSE06 single point with band energies (20 atoms, 63 k-points, bands at 2 k-points): 26 s on 32 vCPUs (AMD EPYC).", "r²SCAN single point with independent-particle optics (20 atoms, 84 k-points, 42-point k-mesh for the optics, 189 bands, k·p interpolation between the k-points): 1.9 min on 4 vCPUs (AMD EPYC).", "r²SCAN single point with independent-particle optics (20 atoms, 84 k-points, 1 k-point for the optics, 49 empty bands): 60 s on 4 vCPUs (AMD EPYC).", "Together these used 26 vCPU-minutes."]}}